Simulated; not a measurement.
{"formula": "Sc3Zr2In", "space_group": "Pmc2_1", "property": "magnetic ground state among collinear orders", "method": {"name": "r²SCAN", "program": "dft", "known_error": "On metals with no moment on V to Ni or in an f shell in our tests, it told rightly whether a magnet has a net moment or is an antiferromagnet in 4 of 7, gave moments to 7 of 18 that have no magnetic order, and made weak magnets' moments several times too large. Its competing phases and elements may have used any of our builds. Put on one zero, their energies agreed within 0.13 meV per atom in nine of ten, but about one magnetic run in fifty ended in another state."}, "notes": ["The moments are spins alone, and a site's is that within a sphere whose radius is about 0.4 of its atom's shortest bond.", "A label such as Sc1 counts that element's sites, in the structure's order."], "caution": "Some of these results are doubtful; see the notes after them.", "values": {"magnetic_order": "antiferromagnetic", "kind_of_order_is_decided_in_this_method": false, "net_moment_μB_per_formula_unit": 0.0, "site_moments_μB": {"Sc1": [0.18, -0.18, 0.02, -0.02], "Sc2": [0.11, -0.11, 0.08, -0.08], "Sc3": [0.04, -0.04, 0.0], "Zr1": [0.05, -0.05], "Zr2": [0.06, -0.06, 0.01, -0.01]}, "list_of_orders": [{"order": "the ground state's order (spins opposed in all of the Sc1–Sc1 pairs at 5.88 Å)", "energy_meV_per_magnetic_atom": -2.3}, {"order": "spins opposed in none of the Sc1–Sc1 pairs at 5.88 Å and all at 8.71 Å", "energy_meV_per_magnetic_atom": -1.6}, {"order": "parallel spins", "energy_meV_per_magnetic_atom": 0}, {"order": "no moments", "energy_meV_per_magnetic_atom": 5.6}]}, "structure": {"cell": {"a": 4.98, "b": 9.625, "c": 5.879}, "sites": [["Sc", "2a", 0, 0.074, 0], ["Sc", "2a", 0, 0.2562, 0.4375], ["Sc", "2b", 0.5, 0.4168, 0.2521], ["Zr", "2a", 0, 0.4217, 0.9417], ["Zr", "2b", 0.5, 0.2477, 0.783], ["In", "2b", 0.5, 0.086, 0.3072]], "relaxed_in": "r²SCAN", "starting_structure": "a calculated one from the Alexandria database"}, "ground_state": {"method": "r²SCAN", "program": "dft", "energy_above_hull_meV_per_atom": 106}, "notes_on_the_results": {"notes": ["By their coarse meshes of k-points, the list's energies can be several meV off.", "The magnetic order is undecided, since the lowest states are too close to rank with confidence. One of them has a net moment of 0.4 μB per formula unit, and the values are for another. Spins are parallel out to 4.98 Å, and opposed in all of the Sc1–Sc1 pairs at 5.88 Å and in all of the Sc2–Sc2 pairs at 5.88 Å. The spins form alternating (001) layers, 5.9 Å apart. DFT often gives a metal weak moments that the real one lacks, so this one's may not be real.", "This is the lowest state found from 11 collinear starts. The list's distances and energies, per magnetic atom, are from rougher runs with fewer k-points, on the structure relaxed from parallel spins. With the full k-points, and relaxed only where that promised a gain, this state lies 2.1 meV per magnetic atom below parallel spins. Relaxing this order promised next to no gain, so its structure is the one to which the parallel start relaxed. The atoms that count as magnetic here are 1/3 of the Sc."]}}